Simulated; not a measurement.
{"formula": "Tl4AtBr3", "space_group": "Cmmm", "property": "spin–orbit splittings at the band edges", "method": {"name": "r²SCAN with spin–orbit coupling", "program": "dft", "known_error": "In our tests on 11 semiconductors with no atom heavier than tellurium, r²SCAN's split-off energies were typically 5% under the measured ones (in Carrier and Wei, arXiv:cond-mat/0403409), while its gaps are usually too narrow, and its spin splittings have had only one test against measurement (Sakano et al., arXiv:1205.3005)."}, "notes": ["The bands, and so the gap, were made self-consistent with spin–orbit coupling, with no atom moved.", "The crystal has an inversion, which with time reversal keeps every level twofold, so no band's spins are split.", "The ground state's gap with the coupling is from another run, whose band edges were sought in another way.", "The remaining notes are on the crystal's structure and ground state.", "Nearly all the compounds of At from which the hull is built are copies of like elements' compounds, so a missing competing phase is likelier than usual.", "Spin–orbit coupling, left out unless a result names it, is strong in At. In our r²SCAN tests it raised four astatides' formation energies by 0.2 eV per At atom, lowered KAtF₄'s by as much, and narrowed the astatides' gaps by up to 0.9 eV.", "Without spin–orbit coupling, the gap in r²SCAN+rVV10 of a halide of Tl or Pb is typically about 10% too narrow.", "With spin–orbit coupling a gap in r²SCAN+rVV10 is usually too narrow, so it needn't be nearer the real one than the gap without."], "structure": {"cell": {"a": 9.446, "b": 13.449, "c": 4.782}, "sites": [["Tl", "4g", 0.234, 0, 0], ["Tl", "4j", 0, 0.2424, 0.5], ["At", "2c", 0.5, 0, 0.5], ["Br", "2d", 0, 0, 0.5], ["Br", "4e", 0.25, 0.25, 0]], "relaxed_in": "r²SCAN+rVV10", "starting_structure": "a guess, made by putting other elements into another crystal's structure, with its cell estimated from like compounds, by learned potentials and a fit to DFT's volumes"}, "values": {"r²SCAN_gap_without_the_coupling_eV": 2.05, "r²SCAN_gap_with_the_coupling_eV": 1.52, "valence_top_at": "Γ", "conduction_bottom_at": "Γ", "valence_spin_splitting_meV": 0, "valence_spin_splitting_coefficient_α_eV_Å": 0, "conduction_spin_splitting_meV": 0, "conduction_spin_splitting_coefficient_α_eV_Å": 0}, "ground_state": {"method": "r²SCAN+rVV10", "program": "dft", "energy_above_hull_meV_per_atom": 39, "magnetic_order": "none"}, "notes_on_the_results": {"notes": ["Without the coupling, neither edge is a threefold level that lies clear of the other bands, so no split-off energy is given."]}, "run_times": {"this_property": ["r²SCAN single point, 2 runs (8 atoms): 4 s (32 k-points) and 8 s (120 k-points) on 4 vCPUs (AMD EPYC).", "r²SCAN single point with band energies, 2 runs (8 atoms, 32 k-points): 11 s (bands at 64 k-points) and 14 s (bands at 24 k-points) on 4 vCPUs.", "r²SCAN+SOC single point with band energies (8 atoms, 32 k-points, with a search for the band edges over many further k-points): 2.8 min on 16 vCPUs (Intel Xeon).", "Together these used 46 vCPU-minutes."]}}